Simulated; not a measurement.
{"formula": "AgInO2", "space_group": "R-3m", "property": "point defect", "of": {"defect": "Pm on Ag's site"}, "method": {"name": "r²SCAN supercell at one k-point, searched from several starting structures in PBEsol, corrected for its size, and set against HSE06's band edges, with the 4f electrons of Pm held in the core, as many as Pm³⁺ has", "program": "VASP 6.6.1, with our DFT code for the band edges and the permittivity, and pydefect 0.10.1 for the correction", "known_error": "This sort of defect wasn't checked systematically, but donors' levels deeper than 0.1 eV were 0.4 eV from measured ones on average, and anion vacancies' 0.6 eV; any level at which the 4f shell of Pm gains or loses an electron is missing, and so is any charge that needs one; formation energies were 0.5 eV off for Schottky and Frenkel pairs, nearly all in halides, and a like calculation of neutral oxygen vacancies was 0.8 eV off."}, "notes": ["Charges from +2 to 0 were calculated, in a supercell of 64 atoms whose images lie 9.9 Å apart. There, at one k-point, VASP relaxed six defect structures with PBEsol, and then, with r²SCAN, the best at each charge that the defect held. A relaxation stops, often at its first step in the second functional, once it is predicted to gain under 4 meV more in the first or 8 meV in the second, and that gain is counted. One that runs out of steps may have up to 50 meV left. The size correction (after Kumagai and Oba) uses a static permittivity of 7.4 to 9.0 by axis.", "Only the nearest neighbours are listed, so longer bonds may be left out.", "The remaining notes are on the crystal's structure and ground state.", "r²SCAN puts Cu's and Ag's filled d levels too high, so such a compound's gap is typically 0.8 to 1.5 eV too narrow, and can close."], "caution": "Some of these results are doubtful; see the notes after them.", "values": {"host_band_gap_eV": 1.62, "stable_charges": [2, 1, 0], "further_charges_may_be_stable": true, "transition_levels": [{"charges": "+2/+1", "above_valence_band_eV": 1.37, "below_conduction_band_eV": 0.25, "kind": "shallow donor"}, {"charges": "+1/0", "above_valence_band_eV": 1.56, "below_conduction_band_eV": 0.06, "kind": "shallow donor"}], "formation_energy_with_fermi_level_at_valence_band_top_eV": {"+2": 1.34, "+1": 2.71, "0": 4.27}, "formation_energy_with_fermi_level_in_mid_gap_eV": 2.96, "growth_for_these_energies": {"chemical_potentials_from_elements_at_0_K_eV": {"Pm": -8.24, "Ag": 0.0}, "in_equilibrium_with": ["elemental Ag", "solid In₂O₃ from the Materials Project", "solid PmInO₃ (structure by analogy)"]}}, "structure": {"cell": {"a": 3.284, "c": 18.951}, "sites": [["Ag", "3a", 0, 0, 0], ["In", "3b", 0, 0, 0.5], ["O", "6c", 0, 0, 0.11]], "relaxed_in": "r²SCAN", "starting_structure": "a measured one from the Crystallography Open Database"}, "ground_state": {"method": "r²SCAN", "program": "our DFT code", "energy_above_hull_meV_per_atom": 0, "magnetic_order": "none"}, "notes_on_the_results": {"notes": ["Aligned by the mean electrostatic potential, HSE06's valence-band top lies 0.66 eV below r²SCAN's, and its conduction-band bottom 0.23 eV above r²SCAN's, whose gap is 0.73 eV with the supercell's settings. Unless it is said below, a deep level stays put while those edges move, so its depth changes by that edge's shift.", "The level (+2/+1) is shallow: no deeper state of its electron was found by a search that began in PBEsol, and a hydrogen-like model with a calculated band mass of 0.32 free-electron masses binds it by roughly 0.25 eV. The level (+1/0) is shallow: no deeper state of its electron was found by a search that began in PBEsol, and a hydrogen-like model with a calculated band mass of 0.32 free-electron masses binds it by roughly 0.062 eV.", "At a charge of +2, it has 4 O at 2.25 to 2.71 Å, where Ag had 2 O at 2.08 Å, and lies 1.2 Å off the site, and one Ag atom has moved 1.0 Å away from the defect's site.", "By these energies the crystal can't form from O₂ at 1000 K and 1 bar (−1.10 eV for O), so the growth that needs the least of that gas is taken, whether or not it is the best.", "The 4f electrons of Pm are held in the core, so any band edge, level or trapping that they would bring is left out. No run was made at a negative charge, since the search stops where PBEsol shows no level of the defect's own for more electrons, so such a state isn't ruled out."]}, "run_times": {"this_property": ["Our DFT code, r²SCAN single point (4 atoms, 196 k-points): 3 s on 4 vCPUs (AMD EPYC).", "Our DFT code, HSE06 single point with band energies (4 atoms, 256 k-points, bands at 3 k-points): 82 s on 16 vCPUs (Intel Xeon).", "Our DFT code, r²SCAN single point with band energies (4 atoms, 432 k-points, bands at 4 k-points): 4 s on 4 vCPUs (Intel Xeon).", "Our DFT code, r²SCAN DFPT Γ-point phonons, permittivity and Born charges with their ground state (4 atoms, 256 k-points, 256-point k-mesh for the field's response in a reduced basis): 5.4 min on 4 vCPUs (Intel Xeon).", "pydefect, finite-size charge corrections, 4 runs: 2 s each on 4 vCPUs (AMD EPYC), summing to 8 s.", "Its runs, timed or not, include those on the perfect crystal, and any on an element, but not those behind its hull of competing phases."]}}